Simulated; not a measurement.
{"property": "adsorption energy", "adsorbate": "SOCl2", "adsorbate_name": "thionyl chloride", "adsorbate_formula": "Cl2OS", "surface": "Ir(111), with a quarter layer of O in fcc hollows (2×2)", "series": ["Adsorption of chlorinating gases on Ir(111), with a quarter layer of O in fcc hollows (2×2), changing the gas", "Adsorption of compounds of S on Ir(111), with a quarter layer of O in fcc hollows (2×2), changing the ligands"], "definition": "The energy of the slab with one adsorbate, less those of the relaxed clean slab and the free adsorbate, so that a negative one means binding. It has no zero-point, thermal or spin–orbit term.", "method": "Plane-wave PAW DFT in our DFT code, with a dipole correction and Gaussian smearing of 0.2 eV, extrapolated to none. r²SCAN+rVV10 relaxed the slabs at a cutoff of 570 eV with a shifted 2×2 mesh, and their energies are single points with a shifted 3×3 mesh. rev-vdW-DF2 and vdW-DF2 each relaxed the lowest structure and its references again, with no search of its own (so a looser form may be lower in it) and with the slab scaled to its own lattice, at 510 eV (570 for vdW-DF2). VASP 6.6.1 repeated the main single points at 600 eV, from two starts of the spins and with a free moment. Its slabs had real-space projectors, and each of their starts began with a rough run in RPBE. The free adsorbate is in a box, at Γ with 0.01 eV of smearing. Our DFT code's cutoffs are the middle of a smooth edge, and its single points have its search for lower electronic states. The slab's runs have no spin.", "slab": "The slab was cut from the bulk crystal, with 4 atomic layers. The lowest 2 are held at the bulk's places. Its cell has 64 Ir and 4 O, and one adsorbate on one side, which is 0.98 per nm².", "search": "The learned potential PET-MAD with D3 and another learned potential proposed poses from 208 starts and 48 further moves. DFT took a few steps in 17 trials, and went on to relax 6. The search was for the whole molecule, and didn't look for its reactions, whose products may lie much lower. Starts were put in contact, so a barrier may lie between the gas and a structure here.", "known_errors": "This sort of face wasn't checked against measurements. On others r²SCAN+rVV10 mostly bound small adsorbates too strongly, with mean errors of 23% for atoms, radicals and CO on bare metals, 31% for other molecules there and 41% on bare conducting compounds. Against the RPA on its own structures, on Cu, Ru, Mo and TiN, r²SCAN+rVV10 bound molecules more strongly by 0.42 eV on average (44%, in 38 cases), and atoms and radicals by 0.45 eV (12%, in 17). rev-vdW-DF2 did so by 21% and 13%. In 70 random cases, two searches that were at least as thorough as this one differed by over 0.05 eV in five (by up to 1.2 eV, or about 50%), and in a sixth only one of them found a minimum with the molecule whole. So a lower structure is missed in a few per cent or more. In 25 cases, 1.3 to 2 times the area moved the energy by 0.02 eV on average (1%), and 0.19 at most. On ten metallic faces two more held layers moved CO's and O's energies by 0.06 eV on average (2%), and by 0.13 at most. ", "adsorption_energy_eV": {"r²SCAN+rVV10": -1.41, "rev-vdW-DF2": -1.05, "vdW-DF2": -0.6, "r²SCAN+rVV10 in VASP": -1.39}, "agreement": "The 3 functionals agree on the sign. They span 0.81 eV, or 57% of r²SCAN+rVV10's value.", "lower_product_from_another_start": {"about": "So in r²SCAN+rVV10 the whole adsorbate is at best metastable. The barrier to this wasn't calculated and may be high, and other products may lie lower.", "binding": "It is split into ClOS (bonded to the surface's Ir and O) and Cl (bonded to the surface's Ir). Within the adsorbate 1 S–Cl bond opened. Within the slab 2 Ir–O bonds opened.", "energy_from_the_same_zero_eV": {"r²SCAN+rVV10": -3.13, "rev-vdW-DF2": -2.61, "vdW-DF2": null}, "why_null": {"vdW-DF2": "It didn't keep this form in that functional. It is split into OS (bonded to the surface's Ir and O) and 2 × Cl (bonded to the surface's Ir). Within the adsorbate 2 S–Cl bonds opened. Within the slab 2 Ir–O bonds opened."}}, "log10_of_the_desorption_rate_per_s": {"about": "Only an estimate, which takes the binding energy for the barrier. Its prefactor of 1e16 per second is assumed, and could be off by two or three powers of ten. Each 0.1 eV of error in the energy is about another, and r²SCAN+rVV10 mostly binds too strongly, so the true rate is probably higher, and may lie outside the range. A reaction may come first.", "150 °C": {"r²SCAN+rVV10": -1, "range_over_the_functionals": [-1, 9]}, "300 °C": {"r²SCAN+rVV10": 4, "range_over_the_functionals": [4, 11]}}, "in_r²SCAN+rVV10": {"geometry": {"about": "A bond here is a distance within 0.4 Å of the sum of two covalent radii, or 0.3 Å with H.", "binding": "Its S is bonded to 1 Ir of the surface.", "bonds_to_the_surface": {"adsorbate S (which had bonds to 2 Cl and 1 O) to surface Ir": {"ang": [2.18], "bond_index_ICOBI": [0.62]}}, "height_of_its_lowest_S_over_the_outermost_O_ang": 1.14, "its_most_changed_bonds_free_and_adsorbed_ang": {"S–Cl": [[2.093, 2.105], [2.094, 2.105]], "S–O": [[1.437, 1.436]]}, "angles_free_and_adsorbed_deg": {"at its bonded S": [[98.1, 107.7, 107.8], [96.1, 105.3, 105.3]]}, "largest_move_in_the_slab_but_for_H_ang": {"Ir": 0.23}, "shortest_distance_to_its_periodic_images_ang": 7.71}, "parts_of_the_energy_eV": {"straining_the_slab": 0.29, "straining_the_adsorbate": 0.03, "joining_the_two_in_those_shapes": -1.73}, "rVV10's_term_within_the_whole_eV": -0.52, "bader_charges_e": {"net_on_the_adsorbate's_atoms": -0.07, "at_its_closest_bonds_before_and_after": {"adsorbate S (which had bonds to 2 Cl and 1 O)": [1.76, 1.64], "surface Ir": [-0.06, -0.01]}}, "dipole_of_the_free_adsorbate_debye": 1.26, "work_function_clean_and_covered_eV": [5.76, 5.85], "d_band_centre_of_the_clean_site_from_the_fermi_level_eV": {"Ir": -2.27}, "vibrations": {"about": "Harmonic and unscaled. The slab is fixed but for atoms bonded to the adsorbate (unless 6.5 or more times as heavy as their partner), so some modes are partly the slab's. The zero-point change is with all of it fixed. The adsorbed list has only modes with over 12% of their kinetic energy on the adsorbate. Modes against the surface are rough, and those under 100 cm⁻¹ aren't listed.", "free_per_cm": [1265, 490, 441, 338, 281, 184], "adsorbed_per_cm": [1250, 459, 423, 335, 287, 258, 205, 156, 154, 130, 124], "change_of_zero_point_energy_on_adsorption_eV": 0.04}, "structure": {"about": "In Å, from the slab's nearest atom, with z along the outward normal.", "cell_ang": [[10.844, 0.0, 0.0], [-5.422, 9.391, 0.0], [0.0, 0.0, 29.0]], "adsorbate": ["S 0.11 -0.07 2.18", "O 1.22 -0.70 2.84", "Cl -0.05 1.83 3.07", "Cl -1.61 -0.88 3.07"], "nearest_atoms_of_the_slab": ["Ir 0.00 0.00 0.00", "O 2.73 1.57 1.03", "O 0.00 -3.15 1.03", "O -2.73 1.57 1.02", "Ir 2.73 -0.07 -0.17", "Ir 1.42 -2.33 -0.17", "Ir -1.30 2.40 -0.17", "Ir -2.73 -0.08 -0.17", "Ir -1.42 -2.32 -0.17", "Ir 1.30 2.39 -0.17"]}}, "as_the_other_functionals_relaxed_it": {"rev-vdW-DF2": {"lattice_longer_by_percent": 0.6, "bond_from_its_S_to_Ir_ang": 2.22}, "vdW-DF2": {"lattice_longer_by_percent": 4.0, "bond_from_its_S_to_Ir_ang": 2.33}}, "orbital_levels_from_the_vacuum_eV": {"about": "An empty level within 1.2 eV of the vacuum is left out.", "r²SCAN+rVV10": {"free_adsorbate": {"highest_filled": -7.91, "lowest_empty": -3.48}}}, "runs_below": "They are those on the slab with its adsorbate, and any that ran out of memory. The references' had like inputs, and are left out with their warnings. The first steps were stopped after six on purpose, which our DFT code can call a failure.", "run_times": ["relaxations with a learned potential, and not DFT (72 atoms): 23 s on one shared H100.", "search for poses with the learned potential PET-MAD-S 1.6.0 and D3 (72 atoms): 652 s on 16 vCPUs (Intel Xeon).", "r²SCAN+rVV10 first steps from several poses in our DFT code, 5 runs (72 atoms): 364 to 1,275 s each on 8 vCPUs (AMD EPYC).", "r²SCAN+rVV10 relaxation in our DFT code, 2 runs (72 atoms): 357 to 1,098 s each on 8 vCPUs (Intel Xeon).", "r²SCAN+rVV10 forces at displaced structures, for vibrations, in our DFT code (72 atoms): 2,783 s on 8 vCPUs (AMD EPYC).", "r²SCAN+rVV10 single point in our DFT code, 2 runs (72 atoms): 544 to 1,885 s each on 8 vCPUs (Intel Xeon).", "rev-vdW-DF2 relaxation in our DFT code, 2 runs (72 atoms): 144 to 409 s each on 8 vCPUs (Intel Xeon).", "rev-vdW-DF2 single point in our DFT code, 2 runs (72 atoms): 113 to 125 s each on 8 vCPUs (AMD EPYC).", "vdW-DF2 relaxation in our DFT code, 2 runs (72 atoms): 423 to 706 s each on 8 vCPUs (AMD EPYC, Intel Xeon).", "vdW-DF2 single point in our DFT code, 2 runs (72 atoms): 68 to 173 s each on 16 vCPUs (AMD EPYC, Intel Xeon)."]}